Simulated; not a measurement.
{"formula": "SrBiAuSe3", "space_group": "P2_1/m", "property": "orbital make-up of the electronic states", "method": {"name": "r²SCAN+rVV10, with Löwdin's projections of the states", "program": "our DFT code", "known_error": "In our tests on 61 crystals, our DFT code and VASP agreed within 0.05 eV on a centre and 1 point on a share nine times in ten, but another choice of orbitals often changes a share by 10 to 60% of itself, and typically moves a centre by 0.1 eV, or by 0.3 for an early metal's d and 0.7 for a metal's p."}, "notes": ["Our DFT code projects the states on free atoms' orbitals, made orthogonal by Löwdin's method, and our own script averages over energy, so counts and shares are approximate.", "A shell's centre is the mean energy of the middle 80% of its filled states, over all its element's atoms, and its marks are the means around their 10% and 90% points. Its count includes its share of the bonds, so a formally empty shell has one too.", "Energies are from the Fermi level, and states are counted down to −12 eV, or −17 for Bi 6s, Bi 6p and Se 4p. A shell may have gaps between its marks, so its centre is a mean and needn't be a level. Weight in a distant band can pull a mark far out, and the centre too.", "Densities of states are of both spins, and are converged to about 5%, except beside narrow peaks and in dips. Those at the Fermi level are averaged over about 0.1 eV, so beside a steep edge they take in its tail.", "The rest of the states lies in shells that aren't named, such as most elements' outer s, or in no orbital, as between the atoms. Most metals' empty p shells aren't projected on, so their neighbours' counts and shares take in part of that weight.", "The empty d shell of Sr is projected on for the shares, and not for the counts.", "The d shell of Sr is wide enough to take in part of the neighbours' states, so its weight at the Fermi level can be too high.", "These states are calculated without spin–orbit coupling, which would split Au 5d, Bi 6p and Se 4p."], "caution": "The crystal's structure or ground state is in some doubt; see the notes after the results.", "values": {"filled_shells": {"Bi 6s": {"electrons_per_atom": 1.9, "centre_eV": -10.92, "lower_mark_eV": -14.2, "upper_mark_eV": -4.5}, "Bi 6p": {"electrons_per_atom": 2.4, "centre_eV": null, "lower_mark_eV": null, "upper_mark_eV": -2.2}, "Au 5d": {"electrons_per_atom": 9.6, "centre_eV": -4.5, "lower_mark_eV": -6.0, "upper_mark_eV": -3.0}, "Se 4p": {"electrons_per_atom": 4.8, "centre_eV": -2.84, "lower_mark_eV": -5.3, "upper_mark_eV": -1.3}}, "states_at_the_fermi_level_per_eV_per_atom": 0.082, "mean_states_per_eV_per_atom_in_ranges_from_the_fermi_level": {"−1.5 to 0 eV": 0.33, "−0.3 to 0 eV": 0.055, "0 to 0.3 eV": 0.082, "0 to 1.5 eV": 0.21}, "shares_at_the_fermi_level_percent": {"Se 4p": 52, "Au 5d": 24, "Sr 4d": 5, "Bi 6p": 2, "the rest": 18}, "states_at_the_fermi_level_per_eV_per_atom_of_its_element": {"Sr 4d": 0.022, "Bi 6s": 0.001, "Bi 6p": 0.009, "Au 5d": 0.12, "Se 4p": 0.084}}, "structure": {"cell": {"a": 8.327, "b": 4.065, "c": 10.296, "beta": 116.72}, "sites": [["Sr", "2e", 0.2655, 0.25, 0.2471], ["Bi", "2e", 0.7377, 0.25, 0.1586], ["Au", "2e", 0.1091, 0.25, 0.5021], ["Se", "2e", 0.0604, 0.25, 0.8937], ["Se", "2e", 0.5398, 0.25, 0.8624], ["Se", "2e", 0.6948, 0.25, 0.4924]], "relaxed_in": "r²SCAN+rVV10", "starting_structure": "a calculated one from the Alexandria database"}, "ground_state": {"method": "r²SCAN+rVV10", "program": "our DFT code", "energy_above_hull_meV_per_atom": 68, "magnetic_order": "none"}, "notes_on_the_results": {"notes": ["Part of Bi 6p lies far down, among the s bands, which pull its lower mark down to −11.1 eV, and can pull its centre too, which comes out at −4.58 eV, so neither is given as a value.", "Within 1.5 eV of the Fermi level the density of states, per eV and atom and averaged over about 0.1 eV, is highest (1.00) at −1.45 eV. Within 1.5 eV of the Fermi level it is lowest (0.050) at −0.20 eV.", "The remaining notes are on the crystal's structure and ground state.", "The crystal's relaxation moved far from the starting structure."]}, "run_times": {"this_property": ["Our DFT code, r²SCAN+rVV10 single point with density of states, 2 runs (12 atoms, 180 k-points, 1,008-point k-mesh for the density of states): 54 to 61 s each on 16 vCPUs (AMD EPYC).", "Of these, the runs added for the analysis of the shells (methods run: r²SCAN+rVV10) used 16 vCPU-minutes.", "Of these, the runs added for the analysis of the Fermi level (methods run: r²SCAN+rVV10) used 14 vCPU-minutes.", "A calculation may also rest on runs that weren't added for it."]}}